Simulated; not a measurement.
{"material": "amorphous Si₇₆H₁₈C₆ at 2.363 g/cm³", "nominal_atomic_percent": {"C": 6.0, "H": 18.0, "Si": 76.0}, "how_its_cells_were_made": "Learned potentials (NEPs) cooled 6 melts of about 112 atoms (starting temperature 2100 to 2300 K) at 4.7 to 19 K/ps, at the stated density. Of several coolings of each, the amorphous one of lowest energy was annealed by the learned potential PET-MAD. The amorphous ones were 6 from NEP89. VASP, in r²SCAN+rVV10 without spin, then relaxed each glass's atoms at 0 K. Springs hindered gas molecules from forming while it was hot. The density is an input. So fast a quench leaves far more dangling bonds than a real film has, and the composition may really crystallise or unmix.", "caution": "Some of these results are doubtful; see the notes after them.", "remarks": ["Some of these results are doubtful; see the notes after them."], "cell": "Number 3 of 5. One cell's values scatter about the glass's.", "atoms_in_the_cell": {"C": 7, "H": 20, "Si": 85}, "structure": {"method": "A learned potential's quench, last relaxed in r²SCAN+rVV10 by our DFT code.", "cubic_cell_side_angstrom": 12.053, "positions_angstrom": {"C": [[6.08, 6.74, 9.26], [8.36, 10.41, 5.96], [3.99, 8.01, 7.11], [8.78, 7.4, 5.36], [5.12, 9.04, 11.35], [2.25, 8.43, 9.68], [8.49, 8.31, 8.18]], "H": [[5.94, 8.18, 1.88], [5.5, 6.1, 8.59], [1.55, 5.56, 8.79], [4.66, 9.3, 0.26], [1.71, 8.51, 10.62], [4.81, 8.04, 11.09], [6.45, 8.44, 6.27], [6.76, 5.77, 6.43], [6.02, 9.71, 8.58], [2.93, 7.58, 9.73], [2.74, 5.58, 10.57], [5.87, 6.42, 10.28], [4.8, 7.32, 6.89], [1.55, 8.28, 8.86], [2.81, 9.35, 9.51], [4.74, 9.74, 10.61], [5.72, 7.76, 9.14], [5.68, 4.14, 5.08], [3.03, 7.51, 6.95], [4.04, 8.28, 8.16]], "Si": [[1.03, 4.34, 1.06], [6.87, 3.01, 7.76], [8.43, 1.4, 7.26], [0.06, 5.55, 8.73], [1.19, 6.42, 5.49], [8.88, 3.8, 10.92], [3.61, 10.98, 2.56], [10.5, 2.45, 6.19], [8.82, 3.01, 4.51], [10.38, 11.88, 0.54], [0.39, 2.67, 11.73], [10.21, 8.01, 4.25], [6.99, 9.27, 11.58], [2.31, 7.53, 1.49], [7.65, 6.68, 4.04], [10.7, 2.62, 10.2], [11.51, 3.34, 8.16], [7.92, 6.65, 8.85], [2.08, 7.85, 3.86], [7.91, 8.64, 6.43], [11.28, 0.25, 6.37], [4.31, 6.94, 4.27], [10.37, 8.72, 7.98], [10.82, 9.13, 10.25], [2.5, 0.03, 4.3], [2.77, 3.37, 4.33], [5.26, 3.94, 11.31], [0.41, 0.74, 0.97], [7.75, 7.11, 0.34], [4.67, 0.32, 0.93], [5.16, 10.12, 4.09], [5.44, 10.78, 7.7], [3.17, 5.21, 5.67], [6.94, 2.95, 10.07], [4.08, 6.1, 2.06], [8.46, 9.49, 9.67], [3.25, 3.92, 7.69], [0.57, 6.48, 0.39], [10.23, 9.59, 0.92], [8.44, 0.71, 1.38], [1.59, 11.28, 11.63], [6.56, 3.8, 2.04], [11.31, 11.35, 4.22], [4.76, 2.64, 1.17], [6.8, 11.58, 0.24], [6.55, 8.5, 3.19], [3.09, 3.96, 2.09], [1.97, 10.57, 5.98], [7.85, 5.05, 7.19], [0.17, 11.03, 9.79], [11.1, 7.46, 1.82], [4.1, 1.56, 5.13], [1.99, 9.81, 1.34], [9.59, 4.06, 2.51], [0.3, 9.2, 4.92], [5.96, 0.31, 4.41], [0.61, 0.92, 3.3], [5.96, 5.63, 0.73], [4.1, 9.64, 6.17], [12.01, 9.57, 2.51], [11.56, 6.97, 7.03], [1.54, 2.26, 8.12], [9.03, 6.38, 2.15], [6.93, 4.41, 4.28], [10.43, 0.34, 10.34], [7.09, 11.77, 6.36], [8.42, 2.95, 0.94], [1.09, 11.95, 7.71], [11.8, 4.15, 2.91], [9.09, 6.11, 10.77], [8.79, 9.35, 2.74], [11.32, 6.82, 10.55], [2.23, 2.42, 10.37], [0.47, 2.82, 4.62], [4.77, 0.45, 9.03], [8.65, 11.8, 9.06], [11.34, 5.88, 4.33], [9.03, 11.0, 4.29], [9.71, 5.9, 6.04], [3.42, 4.38, 10.0], [6.79, 0.64, 10.21], [3.42, 0.48, 10.96], [8.05, 0.94, 3.65], [4.72, 2.18, 7.36], [9.76, 10.78, 7.14]]}}, "density": {"method": "It's an input.", "g_per_cm3": 2.36}, "pressure": {"method": "The static pressure at that density, in r²SCAN+rVV10 by our DFT code.", "known_error": "It was within 1.5 GPa of VASP's in 19 films. It depends on the quench, and isn't a prediction of a deposited film's stress.", "gpa": 3.8}, "thermal_conductivity": {"method": "Calculated by the harmonic theory of Allen and Feldman, in r²SCAN+rVV10 without spin, by our plane-wave PAW DFT code. That relaxed the cell's atoms again at its volume, to 0.003 eV/Å, and found its force constants by perturbation theory, at 500 eV and the k-point (¼, ¼, ¼). They were interpolated to 4×4×4 wavevectors, with the long-ranged forces of the Born charges. A mode's diffusivity sums its couplings to the others by the heat flux, and we gave that sum's delta function a Gaussian's standard deviation of 1.1 meV, which is four spacings of the lower half of the modes. The modes have Bose–Einstein statistics, and the structure is frozen at every temperature. Anharmonicity, the long free paths of sound waves, any electrons' heat and a film's interfaces are left out.", "known_error": "It failed its check, and can read far too low. For 17 films of silicon nitride, silicon and carbon at room temperature, it gave a median 0.7 of the measured value, and 0.4 to 1.0 for eight in ten. It told them apart no better than one constant does. Hydrogenated silicon came out at a third of the measured value, and a bulk diamond-like carbon at under a tenth. Three carbon films read 0.8 to 1.5 at room temperature, and 0.4 to 0.9 at 100 K.", "cautions": ["Some of these results are doubtful; see the notes after them."], "at_300_k_w_per_m_k": 0.651, "along_x_y_and_z_at_300_k_w_per_m_k": [0.628, 0.668, 0.657], "by_temperature_w_per_m_k": {"100 K": 0.391, "150 K": 0.512, "200 K": 0.582, "250 K": 0.624, "300 K": 0.651, "400 K": 0.681, "500 K": 0.696, "600 K": 0.704}, "notes_on_the_results": {"cautions": ["In this cell, halving or doubling the Gaussian changes the value at 100 K by 12%."]}}, "dielectric_response": {"method": "Perturbation theory in r²SCAN+rVV10 by our DFT code, on a shifted 2×2×2 mesh, with the ions' part from the harmonic modes at Γ. One soft mode can dominate that part in a cell.", "known_error": "These weren't checked against measurements, and defect levels in a quenched cell's gap can inflate them. In 16 cells the electronic constant was a median 7% above that of a method in VASP, and the static one 11%.", "electronic_dielectric_constant": 20.9, "static_dielectric_constant": 25.8, "mean_born_charges_e": {"C": -1.77, "H": -0.26, "Si": 0.21}}, "notes_on_the_results": {"caution": ["Some or all of this glass's cells have partly unmixed, into domains about as wide as a cell. So the values can depend on the cell's size, and needn't be a uniform glass's."], "remarks": ["One melt gave no relaxation. The relaxation stalled.", "The cells together hold free molecules, which a real film might lose: 2 C2H6, 1 CH4."]}, "run_times": ["r²SCAN+rVV10 relaxation, perturbation theory with a field and Allen–Feldman sums in our DFT code (112 atoms): 1,379 s on 16 vCPUs (AMD EPYC)."]}